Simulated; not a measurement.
{"formula": "Zr3Ir2PtZn3", "space_group": "P-62m", "property": "Bader charges", "method": {"name": "r²SCAN, with Bader's analysis of the density", "program": "our DFT code", "known_error": "In our tests on over 100 crystals, our DFT code's and VASP's mean charges of an element differed by 0.01 e in the median, and by about 0.3 e at most, in perchlorates, where our DFT code's match a calculation with all the electrons."}, "notes": ["A Bader charge is not an oxidation state: in a salt it's usually smaller, and in an alloy it also counts how the atoms share the space.", "Our own script averages the atoms' charges, and gives any maximum of the density on a bond between two like atoms of a non-metal or metalloid to those atoms.", "Electrons between the atoms, as in an electride, count as an atom's unless the density has a maximum there.", "The values leave out spin–orbit coupling."], "values": {"mean_charges_e": {"Zr": 1.71, "Ir": -1.94, "Pt": -1.46, "Zn": 0.07}, "mean_basin_volumes_Å3": {"Zr": 13.6, "Ir": 24.3, "Pt": 22.7, "Zn": 14.0}}, "structure": {"cell": {"a": 7.172, "c": 3.456}, "sites": [["Zr", "3f", 0.4033, 0, 0], ["Ir", "2d", "1/3", "2/3", 0.5], ["Pt", "1a", 0, 0, 0], ["Zn", "3g", 0.7338, 0, 0.5]], "relaxed_in": "r²SCAN", "starting_structure": "a calculated one from the Open Quantum Materials Database"}, "ground_state": {"method": "r²SCAN", "program": "our DFT code", "energy_above_hull_meV_per_atom": 48, "magnetic_order": "none"}, "run_times": {"this_property": ["Our DFT code, r²SCAN single point with Bader charges (9 atoms, 686 k-points): 21 s on 4 vCPUs (AMD EPYC)."]}}